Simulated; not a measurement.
{"formula": "Tl3Mn2ZrSe6", "space_group": "C2/m", "property": "magnetic ground state among collinear orders", "method": {"name": "r²SCAN+rVV10", "program": "dft", "known_error": "On metals of V to Ni other than oxides and halides in our tests, it told rightly whether a magnet has a net moment or is an antiferromagnet in 82 of 96, made strong magnets' net moments 14% too large on average, and gave moments to 13 of 22 that have no magnetic order. Its competing phases and elements may have used any of our builds. Put on one zero, their energies agreed within 0.13 meV per atom in nine of ten, but about one magnetic run in fifty ended in another state."}, "notes": ["The moments are spins alone, and a site's is that within a sphere whose radius is about 0.4 of its atom's shortest bond.", "The values with spin–orbit coupling rest on a further run, with no atom moved and the spins started along c. All the others leave it out.", "The polarisation is averaged over about 0.1 eV.", "Moments that are too large can reverse the polarisation's sign, as they do in iron.", "In our tests, without rVV10, r²SCAN made most magnetic metals' net moments too large, a few by over half. A weak moment can be several times too large, and even a large one may not be real.", "Without a U, r²SCAN+rVV10 can turn an insulating sulfide or selenide with moments into a metal, as r²SCAN did GaV₄S₈ in our tests, though most such metals had no gap in HSE06 either."], "caution": "Some of these results are doubtful; see the notes after them.", "values": {"magnetic_order": "ferromagnetic", "kind_of_order_is_decided_in_this_method": true, "net_moment_μB_per_formula_unit": 9.13, "magnetisation_T": 0.36, "site_moments_μB": {"Mn": 4.26, "Zr": 0.07}, "spin_polarisation_at_fermi_level_percent": 88, "with_spin_orbit": {"sizes_of_spin_moments_μB": {"Mn": 4.26}, "net_spin_moment_μB_per_formula_unit": 9.14}, "without_it_on_the_same_k_points": {"sizes_of_spin_moments_μB": {"Mn": 4.26}, "net_spin_moment_μB_per_formula_unit": 9.15}, "list_of_orders": [{"order": "parallel spins", "energy_meV_per_magnetic_atom": 0}, {"order": "spins opposed in none of the Mn–Mn pairs at 3.89 Å, none at 3.92 Å and half at 7.83 Å", "energy_meV_per_magnetic_atom": 21}, {"order": "spins opposed in all of the Mn–Mn pairs at 3.89 Å, none at 3.92 Å and none at 7.83 Å", "energy_meV_per_magnetic_atom": 24}, {"order": "spins opposed in half of the Mn–Mn pairs at 3.89 Å, none at 3.92 Å and all at 7.83 Å", "energy_meV_per_magnetic_atom": 26}]}, "structure": {"cell": {"a": 6.749, "b": 11.699, "c": 7.839, "beta": 106.58}, "sites": [["Tl", "2a", 0, 0, 0], ["Tl", "4g", 0, 0.3364, 0], ["Mn", "4h", 0, 0.1672, 0.5], ["Zr", "2d", 0, 0.5, 0.5], ["Se", "4i", 0.2286, 0, 0.6948], ["Se", "8j", 0.2332, 0.3319, 0.6962]], "relaxed_in": "r²SCAN+rVV10", "starting_structure": "a calculated one from the Alexandria database"}, "ground_state": {"method": "r²SCAN+rVV10", "program": "dft", "energy_above_hull_meV_per_atom": 20}, "notes_on_the_results": {"notes": ["By their coarse meshes of k-points, the list's energies can be several meV off.", "This is the lowest state found from 13 collinear starts. The list's distances and energies, per Mn, are from rougher runs with fewer k-points, on the structure relaxed from parallel spins. With the two compared states relaxed and with the full k-points, the best other state of short period (spins opposed in all of the pairs at 3.89 Å, none at 3.92 Å and none at 7.83 Å) lies 23 meV per Mn higher. An order that turns over less often, as with two layers up and two down, or unevenly, as with one spin in four, lies closer to parallel spins, at +15.6 meV per Mn with the full k-points, but isn't counted as the best other state. The list leaves out further states, from +26 up.", "The ground state's Fermi level lies about 0.6 eV below a gap of about 0.5 eV, with 1 hole between them for every 12 atoms."]}}